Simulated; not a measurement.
{"formula": "Na14LiBa14N6", "space_group": "Fm-3m", "property": "surface energy and work function", "of": {"face": "(1 1 0)", "termination": "2 Ba, with half a plane of Na at 0.42 Å and 2 Ba at 1.01 Å beneath it as cut"}, "method": {"name": "r²SCAN on a slab", "program": "dft", "known_error": "In our r²SCAN tests, work functions were 0.2 eV too low on average and up to 0.7 (37 faces of 16 crystals), and five elements' mean surface energies within 21% of measurement; compounds' are untested."}, "notes": ["The surface stress is rough: in our test on one face of a metal, it went from 0.8 to 1.9 N/m with the mesh and the thickness.", "The cut isn't flat, but goes round some atoms.", "The cut breaks 5.3 Na–Ba (4.17 Å) and 3.5 Na–Na (3.66 Å) bonds per nm², besides 15.9 Na–Ba (4.42 to 4.52 Å) contacts, for the two new faces together.", "The slab is bare and stoichiometric. A learned potential (PET-OMat) chose its cut and starting positions, from which r²SCAN relaxed it. A reconstruction may have been missed, and no other thickness was tried."], "caution": "Some of these results are doubtful; see the notes after them.", "values": {"surface_energy_J_per_m2": 0.23, "work_function_eV": 2.33, "tensile_surface_stress_averaged_over_directions_N_per_m": 0.1, "outer_atoms_move_out_from_slab_middle_A": {"Ba": -0.22}}, "structure": {"cell": {"a": 17.907}, "sites": [["Na", "24d", 0, 0.25, 0.25], ["Na", "32f", 0.3272, 0.3272, 0.3272], ["Li", "4a", 0, 0, 0], ["Ba", "24e", 0.2832, 0, 0], ["Ba", "32f", 0.1019, 0.1019, 0.1019], ["N", "24e", 0.1464, 0, 0]], "relaxed_in": "r²SCAN", "starting_structure": "a calculated one from the Materials Project", "slab": {"atoms": 70, "thickness_A": 12.7, "surface_cell": {"a": 12.66, "b": 17.91, "gamma": 90.0}}}, "ground_state": {"method": "r²SCAN", "program": "dft", "energy_above_hull_meV_per_atom": 0, "magnetic_order": "none"}, "notes_on_the_results": {"notes": ["The atoms of so soft a crystal can stay where the learned potential left them, with forces under the limit, so the outer atoms' moves are unsure.", "Another cut of this face gives 0.26 J/m²."]}, "run_times": {"this_property": ["The learned potential PET-OMat, first guess at the structure, which DFT may not use (35 atoms): 9 s on 4 vCPUs (Intel Xeon).", "The learned potential PET-OMat, screening and relaxations of candidate slabs, 3 runs (at most 112 atoms): from 64 s (1 face) to 4.9 min (8 faces) on 16 vCPUs (AMD EPYC), summing to 7.3 min.", "r²SCAN relaxation in a fixed cell, 6 runs (9 k-points, cell with vacuum): from 83 s (70 atoms, 4 steps) to 5.1 min (70 atoms, 6 steps) on 16 vCPUs (Intel Xeon), summing to 17 min.", "r²SCAN single point, 9 runs: from 47 s (35 atoms, 25 k-points, cell with vacuum) to 7.0 min (35 atoms, 220 k-points) on 16 vCPUs (Intel Xeon), summing to 28 min.", "Together these used 14 vCPU-hours.", "These runs were for 6 cuts of its faces together."]}}